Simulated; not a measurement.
{"material": "amorphous Al₆₇La₃₃ oxynitride with 38% N", "nominal_atomic_percent": {"Al": 29.64, "La": 14.6, "N": 21.19, "O": 34.57}, "how_its_cells_were_made": "The learned potential PET-MAD-S 1.6 cooled 6 melts of about 100 atoms (starting temperature 3600 to 4300 K) at 78 to 95 K/ps, with its pressure corrected to DFT's, to 45% of their starting temperature, and then to 300 K in a few ps. VASP, in r²SCAN+rVV10 without spin, then relaxed each glass's atoms and volume at 0 K. Springs kept the hot anions from pairing. So fast a quench leaves more disorder than a real glass has, and the composition may really crystallise or unmix.", "cell": "Number 5 of 6. One cell's values scatter about the glass's.", "atoms_in_the_cell": {"Al": 30, "La": 15, "N": 21, "O": 36}, "structure": {"method": "A learned potential's quench, last relaxed in r²SCAN+rVV10 by our DFT code.", "cubic_cell_side_angstrom": 11.183, "positions_angstrom": {"Al": [[8.35, 1.79, 6.98], [6.79, 0.15, 1.4], [11.18, 5.64, 9.37], [5.53, 9.17, 5.75], [4.61, 2.33, 1.74], [1.96, 5.61, 4.12], [1.79, 9.11, 1.21], [3.89, 7.03, 1.99], [6.69, 2.14, 10.52], [8.47, 6.95, 10.28], [3.59, 2.54, 10.58], [8.66, 6.24, 5.0], [2.38, 6.97, 10.45], [9.88, 7.92, 7.53], [2.63, 4.86, 8.32], [0.42, 6.06, 6.85], [0.02, 2.99, 7.31], [7.13, 7.8, 7.5], [8.97, 3.85, 9.3], [4.16, 3.98, 5.56], [2.22, 2.45, 4.87], [5.1, 6.67, 4.2], [3.13, 8.63, 7.96], [1.5, 1.5, 1.76], [2.73, 7.88, 5.18], [4.4, 6.49, 7.45], [9.42, 2.46, 0.81], [8.52, 10.4, 6.63], [2.36, 4.61, 0.33], [9.98, 1.17, 9.19]], "La": [[7.99, 10.1, 9.74], [6.55, 1.06, 4.32], [0.43, 11.04, 5.85], [11.02, 8.23, 4.29], [10.41, 6.1, 1.29], [3.44, 10.57, 3.5], [7.24, 8.22, 2.09], [7.04, 4.54, 2.5], [5.4, 5.31, 10.28], [10.35, 3.38, 3.86], [6.97, 4.54, 6.89], [4.88, 0.65, 7.65], [10.05, 10.53, 1.67], [4.38, 10.37, 10.99], [1.37, 10.84, 9.53]], "N": [[8.46, 7.92, 8.72], [1.03, 5.73, 10.87], [9.31, 3.28, 7.52], [9.48, 5.45, 9.98], [1.47, 6.62, 5.56], [3.07, 6.8, 8.73], [3.32, 6.81, 3.71], [9.98, 9.33, 6.41], [3.52, 6.09, 0.52], [4.14, 8.02, 6.42], [6.85, 9.56, 6.96], [5.03, 0.53, 1.86], [0.81, 4.59, 7.95], [9.18, 3.96, 1.84], [5.25, 3.02, 0.12], [7.91, 1.36, 0.58], [8.69, 0.44, 8.13], [4.14, 4.67, 7.25], [0.57, 2.45, 5.63], [1.92, 9.44, 4.72], [2.67, 2.79, 1.04]], "O": [[7.39, 6.78, 6.05], [8.88, 6.98, 3.41], [8.6, 0.73, 5.53], [6.63, 2.19, 6.57], [9.04, 8.14, 0.39], [4.99, 10.81, 5.32], [2.76, 4.09, 4.45], [3.3, 1.1, 9.66], [9.98, 6.48, 6.17], [7.08, 6.42, 0.12], [6.01, 6.58, 8.21], [5.57, 2.91, 3.12], [0.08, 7.11, 8.29], [5.6, 6.51, 2.45], [9.83, 2.61, 10.25], [10.9, 1.7, 1.67], [6.07, 0.7, 9.65], [0.51, 5.24, 3.16], [7.21, 3.53, 9.45], [0.37, 8.43, 1.89], [1.79, 9.74, 7.66], [2.04, 8.71, 10.69], [8.34, 4.52, 4.68], [10.63, 10.49, 3.73], [5.46, 5.08, 4.92], [0.3, 1.44, 8.27], [3.5, 8.79, 1.71], [2.04, 1.38, 3.46], [7.69, 10.6, 2.75], [3.79, 2.19, 5.72], [1.76, 10.94, 1.16], [5.8, 8.32, 4.23], [6.52, 9.81, 0.43], [4.22, 9.74, 8.8], [10.33, 10.99, 10.31], [3.03, 4.04, 9.85]]}}, "density": {"method": "The volume that VASP's r²SCAN+rVV10 gave after the learned potential's quench.", "known_error": "It was 4% from the measured density (root mean square) in 45 oxide glasses and dense films.", "g_per_cm3": 4.47}, "thermal_conductivity": {"method": "Calculated by the harmonic theory of Allen and Feldman, in r²SCAN+rVV10 without spin, by our plane-wave PAW DFT code. That relaxed the cell's atoms again at its volume, to 0.003 eV/Å, and found its force constants by perturbation theory, at 500 eV and Γ. They were interpolated to 4×4×4 wavevectors, with the long-ranged forces of the Born charges. A mode's diffusivity sums its couplings to the others by the heat flux, and we gave that sum's delta function a Gaussian's standard deviation of 1.2 meV, which is four spacings of the lower half of the modes. The modes have Bose–Einstein statistics, and the structure is frozen at every temperature. Anharmonicity, the long free paths of sound waves, any electrons' heat and a film's interfaces are left out.", "known_error": "It usually reads low, and it failed its check on films. For about 55 bulk oxide glasses at room temperature, it gave a median 0.8 of the measured value, and 0.65 to 1.1 for eight in ten. About a quarter of those were measured as diffusivities, which we multiplied by our own heat capacities. For 19 oxide and nitride films the median was 0.8 too, but that range was 0.5 to 1.6, and it predicted the changes between one laboratory's films no better than assuming none. In–Zn and In–Ga–Zn oxides read 0.45 to 0.75, and no oxide of Hf or Zr could be checked. Other temperatures are nearly unchecked, and the cold values can be much lower still, as Si₃N₄'s was at 100 K.", "at_300_k_w_per_m_k": 0.805, "along_x_y_and_z_at_300_k_w_per_m_k": [0.813, 0.797, 0.806], "by_temperature_w_per_m_k": {"100 K": 0.35, "150 K": 0.518, "200 K": 0.646, "250 K": 0.738, "300 K": 0.805, "400 K": 0.891, "500 K": 0.939, "600 K": 0.969}}, "dielectric_response": {"method": "Perturbation theory in r²SCAN+rVV10 by our DFT code, on a shifted 2×2×2 mesh, with the ions' part from the harmonic modes at Γ. One soft mode can dominate that part in a cell.", "known_error": "These weren't themselves checked against measurements. In 356 oxide cells both constants were a median 2% above those of a method in VASP, whose static constant erred by about 25% against measured oxides. That one was 1.6 to 1.8 times too high for five of nine films with much La or Zr, and only 0.4 to 0.6 of the four highest measured constants, those of Nb₂O₅, SrTa₂O₆, LaLuO₃ and a bismuth borate.", "electronic_dielectric_constant": 4.01, "static_dielectric_constant": 14.1, "mean_born_charges_e": {"Al": 2.54, "La": 3.99, "N": -2.59, "O": -2.27}}, "run_times": ["r²SCAN+rVV10 relaxation, perturbation theory with a field and Allen–Feldman sums in our DFT code (102 atoms): 439 s on 16 vCPUs (AMD EPYC)."]}